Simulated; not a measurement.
{"formula": "Sr3P2S8", "space_group": "P-3m1", "property": "spin–orbit splittings at the band edges", "method": {"name": "r²SCAN with spin–orbit coupling", "program": "dft", "known_error": "In our tests on 11 semiconductors with no atom heavier than tellurium, r²SCAN's split-off energies were typically 5% under the measured ones (in Carrier and Wei, arXiv:cond-mat/0403409), while its gaps are usually too narrow, and its spin splittings have had only one test against measurement (Sakano et al., arXiv:1205.3005)."}, "notes": ["The bands, and so the gap, were made self-consistent with spin–orbit coupling, with no atom moved.", "The crystal has an inversion, which with time reversal keeps every level twofold, so no band's spins are split.", "The remaining notes are on the crystal's structure and ground state.", "The gap in r²SCAN is typically 20 to 30% too narrow, by our tests."], "caution": "The crystal's structure or ground state is in some doubt; see the notes after the results.", "values": {"r²SCAN_gap_without_the_coupling_eV": 2.02, "r²SCAN_gap_with_the_coupling_eV": 2.02, "valence_top_at": "Γ", "conduction_bottom_at": "A", "valence_spin_splitting_meV": 0, "valence_spin_splitting_coefficient_α_eV_Å": 0, "conduction_spin_splitting_meV": 0, "conduction_spin_splitting_coefficient_α_eV_Å": 0}, "structure": {"cell": {"a": 6.561, "c": 8.338}, "sites": [["Sr", "1a", 0, 0, 0], ["Sr", "2d", "1/3", "2/3", 0.3768], ["P", "2d", "1/3", "2/3", 0.789], ["S", "2d", "1/3", "2/3", 0.029], ["S", "6i", 0.1681, 0.8319, 0.6932]], "relaxed_in": "r²SCAN", "starting_structure": "a guess, made by putting other elements into another crystal's structure, and relaxing or resizing it with learned potentials"}, "ground_state": {"method": "r²SCAN", "program": "dft", "energy_above_hull_meV_per_atom": 61, "magnetic_order": "none"}, "notes_on_the_results": {"notes": ["Without the coupling, neither edge is a threefold level that lies clear of the other bands, so no split-off energy is given.", "The remaining notes are on the crystal's structure and ground state.", "The crystal lies 61 meV per atom above another structure of this formula, one built by analogy with a form of Eu₃As₂S₈, in space group R-3c."]}, "run_times": {"this_property": ["r²SCAN+SOC single point with band energies (13 atoms, 36 k-points, with a search for the band edges over many further k-points): 9 s on 16 vCPUs (AMD EPYC)."]}}